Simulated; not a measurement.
{"formula": "RbNaTlSb", "space_group": "R3m", "property": "Bader charges", "method": {"name": "r²SCAN+rVV10, with Bader's analysis of the density", "program": "our DFT code", "known_error": "In our tests on over 100 crystals, our DFT code's and VASP's mean charges of an element differed by 0.01 e in the median, and by about 0.3 e at most, in perchlorates, where our DFT code's match a calculation with all the electrons."}, "notes": ["A Bader charge is not an oxidation state: in a salt it's usually smaller, and in an alloy it also counts how the atoms share the space.", "Our own script averages the atoms' charges, and gives any maximum of the density on a bond between two like atoms of a non-metal or metalloid to those atoms.", "The values leave out spin–orbit coupling.", "The remaining notes are on the crystal's structure and ground state.", "Without spin–orbit coupling, a narrow gap in r²SCAN+rVV10 of a compound of Sb, Te, Hg or Tl can be too wide as well as too narrow.", "With spin–orbit coupling a gap in r²SCAN+rVV10 is usually too narrow, so it needn't be nearer the real one than the gap without."], "structure": {"cell": {"a": 5.187, "c": 18.793}, "sites": [["Rb", "3a", 0, 0, 0], ["Na", "3a", 0, 0, 0.4693], ["Tl", "3a", 0, 0, 0.2142], ["Sb", "3a", 0, 0, 0.7974]], "relaxed_in": "r²SCAN+rVV10", "starting_structure": "a calculated one from the Alexandria database"}, "values": {"mean_charges_e": {"Rb": 0.73, "Na": 0.78, "Tl": -0.12, "Sb": -1.4}, "mean_basin_volumes_Å3": {"Rb": 31.7, "Na": 11.1, "Tl": 45.5, "Sb": 57.6}}, "ground_state": {"method": "r²SCAN+rVV10", "program": "our DFT code", "energy_above_hull_meV_per_atom": 30, "magnetic_order": "none"}, "run_times": {"this_property": ["Our DFT code, r²SCAN+rVV10 single point with Bader charges (4 atoms, 245 k-points): 14 s on 4 vCPUs (Intel Xeon)."]}}